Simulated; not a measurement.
{"formula": "Hf3Zr3AlSb2", "space_group": "P-62m", "property": "orbital make-up of the electronic states", "method": {"name": "r²SCAN, with Löwdin's projections of the states", "program": "our DFT code", "known_error": "In our tests on 61 crystals, our DFT code and VASP agreed within 0.05 eV on a centre and 1 point on a share nine times in ten, but another choice of orbitals often changes a share by 10 to 60% of itself, and typically moves a centre by 0.1 eV, or by 0.3 for an early metal's d and 0.7 for a metal's p."}, "notes": ["Our DFT code projects the states on free atoms' orbitals, made orthogonal by Löwdin's method, and our own script averages over energy, so counts and shares are approximate.", "A shell's centre is the mean energy of the middle 80% of its filled states, over all its element's atoms, and its marks are the means around their 10% and 90% points. Its count includes its share of the bonds, so a formally empty shell has one too.", "Energies are from the Fermi level, and states are counted down to −17 eV. A shell may have gaps between its marks, so its centre is a mean and needn't be a level. Weight in a distant band can pull a mark far out, and the centre too.", "Densities of states are of both spins, and are converged to about 5%, except beside narrow peaks and in dips. Those at the Fermi level are averaged over about 0.1 eV, so beside a steep edge they take in its tail.", "The rest of the states lies in shells that aren't named, such as most elements' outer s, or in no orbital, as between the atoms. Most metals' empty p shells aren't projected on, so their neighbours' counts and shares take in part of that weight.", "These states are calculated without spin–orbit coupling, which would split Hf 5d and Sb 5p."], "values": {"filled_shells": {"Hf 5d": {"electrons_per_atom": 3.1, "centre_eV": -1.78, "lower_mark_eV": -5.4, "upper_mark_eV": -0.5}, "Zr 4d": {"electrons_per_atom": 3.2, "centre_eV": -1.71, "lower_mark_eV": -4.6, "upper_mark_eV": -0.5}, "Al 3p": {"electrons_per_atom": 2.4, "centre_eV": -2.1, "lower_mark_eV": -4.0, "upper_mark_eV": -0.9}, "Sb 5s": {"electrons_per_atom": 1.4, "centre_eV": -10.46, "lower_mark_eV": -11.1, "upper_mark_eV": -8.3}, "Sb 5p": {"electrons_per_atom": 3.6, "centre_eV": -3.81, "lower_mark_eV": -5.4, "upper_mark_eV": -1.9}}, "states_at_the_fermi_level_per_eV_per_atom": 0.27, "mean_states_per_eV_per_atom_in_ranges_from_the_fermi_level": {"−1.5 to 0 eV": 0.98, "−0.3 to 0 eV": 0.38, "0 to 0.3 eV": 0.29, "0 to 1.5 eV": 0.69}, "shares_at_the_fermi_level_percent": {"Hf 5d": 48, "Zr 4d": 41, "Sb 5p": 4, "Al 3p": 2, "the rest": 5}, "states_at_the_fermi_level_per_eV_per_atom_of_its_element": {"Hf 5d": 0.39, "Zr 4d": 0.33, "Al 3p": 0.052, "Sb 5s": 0.002, "Sb 5p": 0.046}}, "structure": {"cell": {"a": 7.59, "c": 3.94}, "sites": [["Hf", "3f", 0.3985, 0, 0], ["Zr", "3g", 0.7542, 0, 0.5], ["Al", "1a", 0, 0, 0], ["Sb", "2d", "1/3", "2/3", 0.5]], "relaxed_in": "r²SCAN", "starting_structure": "a calculated one from the Open Quantum Materials Database"}, "ground_state": {"method": "r²SCAN", "program": "our DFT code", "energy_above_hull_meV_per_atom": 95, "magnetic_order": "none"}, "notes_on_the_results": {"notes": ["Within 1.5 eV of the Fermi level the density of states, per eV and atom and averaged over about 0.1 eV, is highest (1.55) at +0.75 eV. It stays above half of that from +0.58 to +1.08 eV. Within 1.5 eV of the Fermi level it is lowest (0.27) at +0.05 eV.", "The remaining notes are on the crystal's structure and ground state.", "The crystal lies 95 meV per atom above another structure of this formula, one from OQMD in space group P-62m too but with its atoms arranged differently."]}, "run_times": {"this_property": ["Our DFT code, r²SCAN single point with density of states (9 atoms, 324 k-points, 1,700-point k-mesh for the density of states): 34 s on 16 vCPUs (Intel Xeon)."]}}